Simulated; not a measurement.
{"formula": "LiCu3HfS4", "space_group": "P-43m", "property": "effective masses", "method": {"name": "r²SCAN without spin–orbit coupling or phonons, as the bare bands' conductivity masses, averaged over each edge's carriers at 300 K", "program": "The DFT code and BoltzTraP2 26.3.1", "known_error": "In our tests against HSE06 with spin–orbit coupling, r²SCAN's mean masses were 8% off for the electrons of 12 semiconductors and 13% off for the holes of nine, which were mostly too light."}, "notes": ["The distance to the next band is the least at one k-point, among the states within 0.1 eV of the edge.", "A density-of-states mass gives the effective density of states at 300 K, and can lie under the conductivity mass where a band isn't parabolic.", "Spin–orbit coupling splits a degenerate valence top, and in our tests on nine cubic crystals made the holes' density-of-states mass 1.8 times lighter.", "The remaining notes are on the crystal's structure and ground state.", "r²SCAN puts Cu's and Ag's filled d levels too high, so such a compound's gap is typically 0.6 to 1.1 eV too narrow, and can close."], "caution": "Some of these results are doubtful; see the notes after them.", "structure": {"cell": {"a": 5.578}, "sites": [["Li", "1a", 0, 0, 0], ["Cu", "3c", 0, 0.5, 0.5], ["Hf", "1b", 0.5, 0.5, 0.5], ["S", "4e", 0.2543, 0.2543, 0.2543]], "relaxed_in": "r²SCAN", "starting_structure": "a calculated one from the Open Quantum Materials Database"}, "values": {"electron_mass_mₑ": 0.81, "electron_density_of_states_mass_mₑ": 0.67, "effective_density_of_conduction_states_at_300_K_per_cm3": 1.4e+19, "conduction_bottom_at": "Γ", "distance_to_the_next_conduction_band_eV": 0.23, "hole_mass_mₑ": 1.4, "hole_density_of_states_mass_mₑ": 5.2, "effective_density_of_valence_states_at_300_K_per_cm3": 3e+20, "valence_top_at": "Γ", "distance_to_the_next_valence_band_eV": 0.0}, "ground_state": {"method": "r²SCAN", "program": "dft", "energy_above_hull_meV_per_atom": 50, "magnetic_order": "none"}, "notes_on_the_results": {"notes": ["Three bands meet at the valence top, to within 5 meV.", "HSE06 puts the valence top at R, so the holes' masses may differ from these."]}, "run_times": {"this_property": ["r²SCAN single point with band energies, 3 runs (9 atoms, 54 k-points): from 14 s (bands at 28 k-points) to 40 s (bands at 147 k-points) on 4 vCPUs (Intel Xeon), summing to 68 s.", "r²SCAN single point with band energies, 3 runs (9 atoms, 54 k-points): from 15 s (bands at 228 k-points) to 23 s (bands at 320 k-points) on 16 vCPUs (Intel Xeon), summing to 59 s.", "BoltzTraP2, band interpolation and Boltzmann transport (9 atoms, 7 bands, 387 irreducible k-points): 15 s on 4 vCPUs (AMD EPYC).", "Together these used 21 vCPU-minutes."]}}